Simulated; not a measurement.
{"formula": "SrBi6O4(PO4)4", "space_group": "P-1", "property": "point defect", "of": {"defect": "Li on Sr's site"}, "method": {"name": "r²SCAN supercell at one k-point, searched from several starting structures in PBEsol, corrected for its size, and set against HSE06's band edges", "program": "VASP 6.6.1, with our DFT code for the band edges and the permittivity, and pydefect 0.10.1 for the correction", "known_error": "Twenty-four acceptors' levels were 0.26 eV from measured ones on average, and mostly too deep, and localised holes were up to 0.8 eV too deep; formation energies were 0.5 eV off for Schottky and Frenkel pairs, nearly all in halides, and a like calculation of neutral oxygen vacancies was 0.8 eV off."}, "notes": ["Charges from +1 to −1 were calculated, in a supercell of 93 atoms whose images lie 10.1 Å apart. There, at one mean-value k-point, away from Γ, VASP relaxed nine defect structures with PBEsol, and then, with r²SCAN, the best at each charge that the defect held. A relaxation stops, often at its first step in the second functional, once it is predicted to gain under 4 meV more in the first or 8 meV in the second, and that gain is counted. One that runs out of steps may have up to 50 meV left. The size correction (after Kumagai and Oba) uses a static permittivity of 17 to 58 by axis.", "Only the nearest neighbours are listed, so longer bonds may be left out. In such a compound of Bi, HSE06's gap may be too wide as well as too narrow, and the levels' depths err with it. The edges' error also passes into the formation energies of charged states, and of those with a shallow or localised carrier.", "The remaining notes are on the crystal's structure and ground state.", "With spin–orbit coupling a gap in r²SCAN is usually too narrow, so it needn't be nearer the real one than the gap without."], "caution": "Some of these results are doubtful; see the notes after them.", "structure": {"cell": {"a": 6.979, "b": 7.625, "c": 9.215, "alpha": 107.25, "beta": 93.22, "gamma": 112.18}, "sites": [["Sr", "1a", 0, 0, 0], ["Bi", "2i", 0.1941, 0.6954, 0.6731], ["Bi", "2i", 0.3322, 0.1262, 0.5102], ["Bi", "2i", 0.4352, 0.7892, 0.0837], ["P", "2i", 0.0475, 0.2684, 0.7581], ["P", "2i", 0.3456, 0.3982, 0.2576], ["O", "2i", 0.0477, 0.7891, 0.4142], ["O", "2i", 0.1228, 0.8269, 0.1556], ["O", "2i", 0.1288, 0.261, 0.2782], ["O", "2i", 0.1493, 0.5005, 0.8333], ["O", "2i", 0.2123, 0.1779, 0.76], ["O", "2i", 0.3226, 0.9057, 0.9011], ["O", "2i", 0.353, 0.3261, 0.0844], ["O", "2i", 0.3737, 0.6196, 0.314], ["O", "2i", 0.4449, 0.9702, 0.6343], ["O", "2i", 0.4805, 0.6218, 0.6457]], "relaxed_in": "r²SCAN", "starting_structure": "a measured one from the Crystallography Open Database"}, "values": {"host_band_gap_eV": 4.93, "stable_charges": [0, -1], "further_charges_may_be_stable": true, "transition_levels": [{"charges": "0/-1", "above_valence_band_eV": 0.83, "below_conduction_band_eV": 4.1, "kind": "hole localised at the defect"}], "formation_energy_with_fermi_level_at_valence_band_top_eV": {"0": 1.41, "-1": 2.24}, "formation_energy_with_fermi_level_in_mid_gap_eV": -0.23, "growth_for_these_energies": {"favours_the_defect": "most", "chemical_potentials_from_elements_at_0_K_eV": {"Li": -3.27, "Sr": -7.4}, "in_equilibrium_with": ["O₂ gas at 1000 K and 1 bar", "solid Bi₃O₃(PO₄) (structure by analogy)", "solid BiPO₄ from the Materials Project", "solid Li₃PO₄ from the Materials Project"]}, "unpaired_electrons": {"0": 1, "-1": 0}, "capture_of_a_carrier": {"charge_before": 0, "captures": "electron", "zero_phonon_line_eV": 4.1, "relaxation_energy_eV": 1.36, "mean_phonon_energy_meV": 67, "huang_rhys_factor": null, "classical_barrier_to_nonradiative_capture_eV": 1.38, "emission_peak_if_radiative_eV": 2.74, "emission_width_at_300_K_eV": 0.76}}, "ground_state": {"method": "r²SCAN", "program": "our DFT code", "energy_above_hull_meV_per_atom": 0, "magnetic_order": "none"}, "notes_on_the_results": {"notes": ["Aligned by the mean electrostatic potential, HSE06's valence-band top lies 0.61 eV below r²SCAN's, and its conduction-band bottom 0.21 eV above r²SCAN's, whose gap is 4.11 eV with the supercell's settings. These values leave out spin–orbit coupling, which narrows the ground state's gap by 0.55 eV. Unless it is said below, a deep level stays put while those edges move, so its depth changes by that edge's shift.", "At the level (0/−1) the hole is localised on a single O (one with 1 Bi, 1 Li and 1 P neighbours). Its energy is taken from the orbital that it empties, in the distorted cell with that orbital filled, since r²SCAN would spread it out, and moves with the valence-band top from r²SCAN to HSE06. It isn't known whether the defect can turn positive, since no starting structure put a second hole into the first one's distortion.", "At a charge of −1, it has 5 O at 2.08 to 2.37 Å, where Sr had 8 O at 2.52 to 2.74 Å (of which 4 O are now 2.86 to 3.35 Å away), and lies 0.8 Å off the site. At a charge of 0 the defect has the localised hole. 64% of its orbital is on one O, with 22% on another O nearby. The first O's bond to P, of 1.53 Å, lengthens by 0.03 Å, its bond to Li, of 2.17 Å, lengthens by 0.72 Å, and its bond to Bi, of 2.39 Å, lengthens by 0.28 Å. The O moves 0.34 Å relative to those neighbours.", "At a charge of 0 the defect can capture an electron from the conduction-band bottom, which frees 4.10 eV. The atoms then move, by 6.1 amu^½ Å in mass-weighted distance, and give 1.36 eV to phonons, so the emission peaks at 2.74 eV. Of that relaxation, 0.37 eV is the correction for the cell's size, mostly for the ions' polarisation beyond it. The motion and its forces are only those within the cell. By the forces that set off that motion, the phonons' mean energy is 67 meV, and so the Huang–Rhys factor is 20. That makes the band 0.71 eV wide at half its height in the cold, and 0.76 eV at 300 K. The two states' parabolas cross 1.4 eV up, which is the classical barrier to capture without light. Any error in HSE06's gap passes into these energies. Stiff modes rule the phonons' mean energy, and far softer ones the atoms' motion, so that Huang–Rhys factor can't be trusted. The electron is taken from its band's edge, though by this method it first traps itself in this crystal, by 0.78 eV, which would lower the zero-phonon line by as much. In our tests in GaN, this method's emission peaks were 0.15 to 0.9 eV too low.", "By this method a hole also traps itself in the perfect crystal, by 0.52 eV, so no more than the rest of its depth binds it to the defect.", "O₂ is taken as no richer than at 1000 K and 1 bar, and all else is at 0 K. With the Fermi level less than 2.70 eV below the conduction-band bottom its energy is below zero, so it would form until it had pushed the Fermi level back.", "The remaining notes are on the crystal's structure and ground state.", "Without spin–orbit coupling, a wide gap in r²SCAN of an oxide of Bi is typically within about 10% of the measured edge of absorption."]}, "run_times": {"this_property": ["Our DFT code, r²SCAN single point (31 atoms, 24 k-points): 7 s on 16 vCPUs (AMD EPYC).", "Our DFT code, HSE06 single point with band energies (31 atoms, 18 k-points, bands at 4 k-points): 3.6 min on 16 vCPUs (AMD EPYC).", "Our DFT code, r²SCAN single point with band energies (31 atoms, 60 k-points, bands at 4 k-points): 19 s on 16 vCPUs (AMD EPYC).", "Our DFT code, r²SCAN DFPT Γ-point phonons, permittivity and Born charges with their ground state (31 atoms, 24 k-points, further k-points of its own for the field's response): 2.0 min on 16 vCPUs (AMD EPYC).", "pydefect, finite-size charge corrections, 23 runs: 2 to 8 s each on 4 vCPUs, summing to 75 s.", "Its runs, timed or not, include those on the perfect crystal, and any on an element, but not those behind its hull of competing phases."]}}